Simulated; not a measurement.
{"formula": "Sr7Zr(BO3)6", "space_group": "R-3", "property": "point defect", "of": {"defect": "Nb on Zr's site"}, "method": {"name": "r²SCAN supercell at one k-point, searched from several starting structures in PBEsol, relaxed in VASP, given its energies by single points in our DFT code, corrected for its size, and set against HSE06's band edges", "program": "VASP 6.6.1 for the supercells' structures, with our DFT code for their energies, our DFT code for the band edges and the permittivity, and pydefect 0.10.1 for the correction", "known_error": "Twenty donors' levels were 0.15 eV from measured ones on average, but the seven deeper than 0.1 eV were 0.4 off and the worst 1.4; formation energies were 0.5 eV off for Schottky and Frenkel pairs, nearly all in halides, and a like calculation of neutral oxygen vacancies was 0.8 eV off. All those tests but the oxygen vacancies' had VASP's energies for the supercells, and not our DFT code's. The cells weren't relaxed again in our DFT code, which would usually change the energies only slightly. A capture's relaxation and emission peak are more sensitive to that."}, "notes": ["Charges from +1 to −3 were calculated, in a supercell of 64 atoms whose images lie 9.6 Å apart. There, at one mean-value k-point, away from Γ, VASP relaxed 22 defect structures with PBEsol, and then, with r²SCAN, the best at each charge that the defect held. A relaxation stops, often at its first step in the second functional, once it is predicted to gain under 4 meV more in the first or 8 meV in the second, and that gain is counted. One that runs out of steps may have up to 50 meV left. The size correction (after Kumagai and Oba) uses a static permittivity of 10.5 to 11.0 by axis.", "Where Nb has a partly filled d or f shell, its levels are less sure, since r²SCAN misplaces such a shell.", "The remaining notes are on the crystal's structure and ground state.", "The gap in r²SCAN is typically 20 to 30% too narrow, by our tests."], "caution": "Some of these results are doubtful; see the notes after them.", "values": {"host_band_gap_eV": 5.86, "stable_charges": [1, 0, -1, -2], "transition_levels": [{"charges": "+1/0", "above_valence_band_eV": 3.54, "below_conduction_band_eV": 2.33}, {"charges": "0/-1", "above_valence_band_eV": 4.45, "below_conduction_band_eV": 1.42}, {"charges": "-1/-2", "above_valence_band_eV": 5.27, "below_conduction_band_eV": 0.59}], "formation_energy_with_fermi_level_at_valence_band_top_eV": {"+1": -3.01, "0": 0.53, "-1": 4.97, "-2": 10.24}, "formation_energy_with_fermi_level_in_mid_gap_eV": -0.08, "growth_for_these_energies": {"favours_the_defect": "most", "chemical_potentials_from_elements_at_0_K_eV": {"Nb": -0.86, "Zr": -3.41}, "in_equilibrium_with": ["solid Sr₃(BO₃)₂ from the Materials Project", "solid NbB from the Materials Project", "solid SrB₂O₄ from the Materials Project", "solid Sr₂Nb₂O₇ from the Materials Project"]}, "unpaired_electrons": {"+1": 0, "0": 1, "-1": 2, "-2": 3}, "capture_of_a_carrier": {"charge_before": 0, "captures": "hole", "zero_phonon_line_eV": 3.54, "relaxation_energy_eV": 1.23, "mean_phonon_energy_meV": 84, "huang_rhys_factor": 14.6, "classical_barrier_to_nonradiative_capture_eV": 1.08, "emission_peak_if_radiative_eV": 2.31, "emission_width_at_300_K_eV": 0.79}}, "structure": {"cell": {"a": 12.511, "c": 9.448}, "sites": [["Sr", "3a", 0, 0, 0], ["Sr", "18f", 0.0415, 0.4618, 0.3177], ["Zr", "3b", 0, 0, 0.5], ["B", "18f", 0.055, 0.1997, 0.2426], ["O", "18f", 0.0093, 0.7441, 0.7973], ["O", "18f", 0.0423, 0.1575, 0.3837], ["O", "18f", 0.0501, 0.8678, 0.1564]], "relaxed_in": "r²SCAN", "starting_structure": "a calculated one from the Materials Cloud three-dimensional crystals database, as copied in the data set Massive Atomic Diversity"}, "ground_state": {"method": "r²SCAN", "program": "our DFT code", "energy_above_hull_meV_per_atom": 0, "magnetic_order": "none"}, "notes_on_the_results": {"notes": ["Aligned by the mean electrostatic potential, HSE06's valence-band top lies 0.83 eV below r²SCAN's, and its conduction-band bottom 0.36 eV above r²SCAN's, whose gap is 4.67 eV with the supercell's settings. Unless it is said below, a deep level stays put while those edges move, so its depth changes by that edge's shift.", "The formation energies and levels are from single points in our DFT code with r²SCAN, at the same k-point, on the structures that VASP relaxed: the perfect cell's and the defect's at charges of +1, 0, −1, −2 and −3. The elements' energies are our DFT code's too, as the chemical potentials are. The structures, the spins, the orbitals that decide which states count and the relaxation that follows a capture are VASP's. So are r²SCAN's own gap and band edges above, and the energy by which the perfect crystal traps a carrier, which therefore compares only roughly with the energies here.", "At a charge of +1, it has 6 O at 2.00 Å, where Zr had 6 O at 2.08 Å. At a charge of 0, with one unpaired electron and 94% of the atoms' spin on one Nb, it has 6 O at 2.08 Å, where Zr had 6 O at 2.08 Å. At a charge of −1, with two unpaired electrons and 94% of the atoms' spin on one Nb, it has 6 O at 2.13 to 2.21 Å, where Zr had 6 O at 2.08 Å. At a charge of −2, with three unpaired electrons and 93% of the atoms' spin on one Nb, it has 6 O at 2.27 Å, where Zr had 6 O at 2.08 Å.", "At a charge of 0 the defect can capture a hole from the valence-band top, which frees 3.54 eV. The atoms then move, by 2.1 amu^½ Å in mass-weighted distance, and give 1.23 eV to phonons, so the emission peaks at 2.31 eV. Of that relaxation, 0.45 eV is the correction for the cell's size, mostly for the ions' polarisation beyond it. The motion and its forces are only those within the cell. By the forces that set off that motion, the phonons' mean energy is 84 meV, and so the Huang–Rhys factor is 15. That makes the band 0.76 eV wide at half its height in the cold, and 0.79 eV at 300 K. The two states' parabolas cross 1.1 eV up, which is the classical barrier to capture without light. Any error in HSE06's gap passes into these energies. Stiff modes rule the phonons' mean energy, so the Huang–Rhys factor is a lower bound. This isn't the light of a transition within Nb's own d or f shells, which wasn't calculated. The hole is taken from its band's edge, though by this method it first traps itself in this crystal, by 1.04 eV, which would lower the zero-phonon line by as much. In our tests in GaN, this method's emission peaks were 0.15 to 0.9 eV too low.", "With the Fermi level at the valence-band top, the formation energy is 17.13 eV at a charge of −3. By these runs that charge is never stable, and in a larger cell the defect may not keep it.", "O₂ is taken as no richer than at 1000 K and 1 bar, and all else is at 0 K. With the Fermi level less than 3.01 eV above the valence-band top, or less than 0.89 eV below the conduction-band bottom, its energy is below zero, so it would form until it had pushed the Fermi level back.", "By this method, the last electron at a charge of −2 is bound hardly more deeply, if at all, than one that traps itself in the perfect crystal, which gains 1.13 eV with its self-interaction avoided. So it may belong or pass to the host, and that charge may not be stable. Each charge's spin was chosen at a k-point that splits degenerate levels, and in PBEsol unless another came close there, so a higher one may be the true one. Only the nearest neighbours are listed, so longer bonds may be left out. HSE06 often makes so wide a gap too narrow, by a few tenths of an eV or, in the widest, by over 2 eV, so levels may lie further from one edge or both than is given, and one just inside the true gap may be missed. The edges' error also passes into the formation energies of charged states, and of those with a shallow or localised carrier."]}, "run_times": {"this_property": ["Our DFT code, r²SCAN single point (32 atoms, 3×3×3 k-mesh): 14 s on 4 vCPUs (AMD EPYC).", "Our DFT code, HSE06 single point with band energies (32 atoms, 3×3×3 k-mesh, bands at 1 k-point): 97 s on 16 vCPUs (AMD EPYC).", "Our DFT code, r²SCAN single point with band energies (32 atoms, 54 k-points, bands at 4 k-points): 9 s on 16 vCPUs (AMD EPYC).", "Our DFT code, r²SCAN DFPT Γ-point phonons, permittivity and Born charges with their ground state (32 atoms, 3×3×3 k-mesh, further k-points of its own for the field's response): 60 s on 16 vCPUs (AMD EPYC).", "pydefect, finite-size charge corrections, 25 runs: 2 to 3 s each on 4 vCPUs, summing to 58 s.", "Our DFT code, r²SCAN single point, 6 runs (64 atoms, 1 k-point): from 23 s to 38 s (spin-polarised, charged cell) on 4 vCPUs (Intel Xeon), summing to 2.9 min.", "Its runs, timed or not, include those on the perfect crystal, and any on an element, but not those behind its hull of competing phases."]}}